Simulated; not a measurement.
{"series": "Lone atoms going under RhAl(110)", "what_changes": "the guest", "about": "These values are gathered from the members' own records, and the series may have further members that aren't given here. A pair of members is compared in the methods that have both. The methods disagree on it if two put it in opposite orders, each by more than any stated margin, and it's otherwise too close to tell if one is within that margin. Signs are counted likewise. A percentage is null where the mean size is within the margin. Agreement between methods doesn't show that they're right.", "quantities": [{"quantity": "the shallow state's energy over that on the face, in eV", "methods_and_checks": ["Plane-wave PAW DFT in VASP 6.6.1, with its usual datasets at 450 eV. rev-vdW-DF2 made the structures, from the proposals of the learned potential PET-MAD. RPBE, BEEF-vdW and r²SCAN+rVV10 are single points on those, with all lengths scaled to each one's own lattice. The face is an ideal one, in a small cell with no other defect, and energies are electronic unless they say otherwise. The shallow zone is the first 2 to 3 Å under the face, and the deep one the next as many. The values are for one atom going under, while any others stay on the face. Our check against measurements, mostly quoted ones, had only lone atoms in pure metals, with no halogen and only two on a lattice site. It added the interstitials' zero-point energies. For the deepest H's energy against the enthalpy of solution in the bulk, in 14 cases (H), rev-vdW-DF2 was off by a mean 0.11 eV (24% of their mean size), and by 21% in the changes between them, which met our mark. The first figure is 42% in RPBE, 52% in BEEF-vdW and 23% in r²SCAN+rVV10. For the face's state against the deepest, beside the enthalpy of segregation, in 15 cases (C, S, Si and H), rev-vdW-DF2 was off by a mean 0.29 eV (23% of their mean size), and by 56% in the changes between them, which missed our mark. The first figure is 25% in RPBE, 25% in BEEF-vdW and 30% in r²SCAN+rVV10. Those on a lattice site were off by 0.70 eV (50%) and 0.75 eV (79%), against measurements that we had marked beforehand as weak. For the barriers against measured ones, most of which are of diffusion in the bulk and were set beside the inner hop's, in 15 cases (C, H, N and O), rev-vdW-DF2 was off by a mean 0.24 eV (18% of their mean size), and by 34% in the changes between them, which missed our mark. The first figure is 17% in RPBE, 19% in BEEF-vdW and 19% in r²SCAN+rVV10."], "members": [{"member": "H", "rev-vdW-DF2": 1.16, "RPBE": 1.17, "BEEF-vdW": 1.2, "r²SCAN+rVV10": 1.3}, {"member": "B", "note": "The top before the shallow state may be a magnet, as its test with spin gave no usable energy.", "rev-vdW-DF2": 0.72, "RPBE": 0.81, "BEEF-vdW": 0.77, "r²SCAN+rVV10": 0.99}, {"member": "C", "note": "The top before the shallow state may be too high, as another route couldn't be settled in DFT. Its proposed saddle didn't converge.", "rev-vdW-DF2": 0.74, "RPBE": 0.94, "BEEF-vdW": 0.84, "r²SCAN+rVV10": 1.0}, {"member": "N", "rev-vdW-DF2": 1.44, "RPBE": 1.66, "BEEF-vdW": 1.66, "r²SCAN+rVV10": 1.71}, {"member": "O", "rev-vdW-DF2": 3.26, "RPBE": 3.33, "BEEF-vdW": 3.28, "r²SCAN+rVV10": 3.55}], "agreement": {"margin": 0.05, "all methods": {"on_each_member's_sign": {"agree": 5, "disagree": 0}, "on_each_pair's_order": {"agree": 9, "disagree": 0, "too_close_to_tell": 1}}, "RPBE against rev-vdW-DF2": {"on_each_member's_sign": {"agree": 5, "disagree": 0}, "on_each_pair's_order": {"agree": 9, "disagree": 0, "too_close_to_tell": 1}, "mean_difference": 0.118, "mean_absolute_difference_as_percent_of_the_mean_size": 8.1, "mean_absolute_difference_in_changes_between_members_as_percent_of_their_mean_size": 9.5}, "BEEF-vdW against rev-vdW-DF2": {"on_each_member's_sign": {"agree": 5, "disagree": 0}, "on_each_pair's_order": {"agree": 9, "disagree": 0, "too_close_to_tell": 1}, "mean_difference": 0.086, "mean_absolute_difference_as_percent_of_the_mean_size": 5.9, "mean_absolute_difference_in_changes_between_members_as_percent_of_their_mean_size": 8.0}, "r²SCAN+rVV10 against rev-vdW-DF2": {"on_each_member's_sign": {"agree": 5, "disagree": 0}, "on_each_pair's_order": {"agree": 9, "disagree": 0, "too_close_to_tell": 1}, "mean_difference": 0.246, "mean_absolute_difference_as_percent_of_the_mean_size": 16.8, "mean_absolute_difference_in_changes_between_members_as_percent_of_their_mean_size": 5.4}}}, {"quantity": "the deep state's energy over that on the face, in eV", "methods_and_checks": ["Plane-wave PAW DFT in VASP 6.6.1, with its usual datasets at 450 eV. rev-vdW-DF2 made the structures, from the proposals of the learned potential PET-MAD. RPBE, BEEF-vdW and r²SCAN+rVV10 are single points on those, with all lengths scaled to each one's own lattice. The face is an ideal one, in a small cell with no other defect, and energies are electronic unless they say otherwise. The shallow zone is the first 2 to 3 Å under the face, and the deep one the next as many. The values are for one atom going under, while any others stay on the face. Our check against measurements, mostly quoted ones, had only lone atoms in pure metals, with no halogen and only two on a lattice site. It added the interstitials' zero-point energies. For the deepest H's energy against the enthalpy of solution in the bulk, in 14 cases (H), rev-vdW-DF2 was off by a mean 0.11 eV (24% of their mean size), and by 21% in the changes between them, which met our mark. The first figure is 42% in RPBE, 52% in BEEF-vdW and 23% in r²SCAN+rVV10. For the face's state against the deepest, beside the enthalpy of segregation, in 15 cases (C, S, Si and H), rev-vdW-DF2 was off by a mean 0.29 eV (23% of their mean size), and by 56% in the changes between them, which missed our mark. The first figure is 25% in RPBE, 25% in BEEF-vdW and 30% in r²SCAN+rVV10. Those on a lattice site were off by 0.70 eV (50%) and 0.75 eV (79%), against measurements that we had marked beforehand as weak. For the barriers against measured ones, most of which are of diffusion in the bulk and were set beside the inner hop's, in 15 cases (C, H, N and O), rev-vdW-DF2 was off by a mean 0.24 eV (18% of their mean size), and by 34% in the changes between them, which missed our mark. The first figure is 17% in RPBE, 19% in BEEF-vdW and 19% in r²SCAN+rVV10."], "members": [{"member": "H", "rev-vdW-DF2": 1.56, "RPBE": 1.51, "BEEF-vdW": 1.56, "r²SCAN+rVV10": 1.71}, {"member": "B", "note": "The top before the shallow state may be a magnet, as its test with spin gave no usable energy.", "rev-vdW-DF2": 2.51, "RPBE": 2.4, "BEEF-vdW": 2.4, "r²SCAN+rVV10": 2.95}, {"member": "C", "note": "The top before the shallow state may be too high, as another route couldn't be settled in DFT. Its proposed saddle didn't converge.", "rev-vdW-DF2": 1.72, "RPBE": 1.81, "BEEF-vdW": 1.7, "r²SCAN+rVV10": 2.06}, {"member": "N", "rev-vdW-DF2": 2.29, "RPBE": 2.42, "BEEF-vdW": 2.43, "r²SCAN+rVV10": 2.63}, {"member": "O", "rev-vdW-DF2": 3.37, "RPBE": 3.52, "BEEF-vdW": 3.52, "r²SCAN+rVV10": 3.73}, {"member": "F", "note": "The state on the face has an imaginary mode, of 126i cm⁻¹, so a lower structure may lie near.", "rev-vdW-DF2": 4.52, "RPBE": 4.73, "BEEF-vdW": 4.6, "r²SCAN+rVV10": 4.74}, {"member": "S", "note": "The deep state isn't the lowest that was found. A structure with one of the film's atoms moved by over 1.5 Å lies 0.22 eV lower, in rev-vdW-DF2 on the structures' mesh, and such structures weren't sought for themselves.", "rev-vdW-DF2": 6.11, "RPBE": 6.12, "BEEF-vdW": 6.14, "r²SCAN+rVV10": 6.8}, {"member": "Cl", "rev-vdW-DF2": 8.06, "RPBE": 8.16, "BEEF-vdW": 8.2, "r²SCAN+rVV10": 8.97}], "agreement": {"margin": 0.05, "all methods": {"on_each_member's_sign": {"agree": 8, "disagree": 0}, "on_each_pair's_order": {"agree": 27, "disagree": 0, "too_close_to_tell": 1}}, "RPBE against rev-vdW-DF2": {"on_each_member's_sign": {"agree": 8, "disagree": 0}, "on_each_pair's_order": {"agree": 27, "disagree": 0, "too_close_to_tell": 1}, "mean_difference": 0.0663, "mean_absolute_difference_as_percent_of_the_mean_size": 2.8, "mean_absolute_difference_in_changes_between_members_as_percent_of_their_mean_size": 4.8}, "BEEF-vdW against rev-vdW-DF2": {"on_each_member's_sign": {"agree": 8, "disagree": 0}, "on_each_pair's_order": {"agree": 27, "disagree": 0, "too_close_to_tell": 1}, "mean_difference": 0.0512, "mean_absolute_difference_as_percent_of_the_mean_size": 2.2, "mean_absolute_difference_in_changes_between_members_as_percent_of_their_mean_size": 4.1}, "r²SCAN+rVV10 against rev-vdW-DF2": {"on_each_member's_sign": {"agree": 8, "disagree": 0}, "on_each_pair's_order": {"agree": 28, "disagree": 0}, "mean_difference": 0.431, "mean_absolute_difference_as_percent_of_the_mean_size": 11.4, "mean_absolute_difference_in_changes_between_members_as_percent_of_their_mean_size": 10.7}}}, {"quantity": "the barrier from the face to the shallow state, in eV", "methods_and_checks": ["Plane-wave PAW DFT in VASP 6.6.1, with its usual datasets at 450 eV. rev-vdW-DF2 made the structures, from the proposals of the learned potential PET-MAD. RPBE, BEEF-vdW and r²SCAN+rVV10 are single points on those, with all lengths scaled to each one's own lattice. The face is an ideal one, in a small cell with no other defect, and energies are electronic unless they say otherwise. The shallow zone is the first 2 to 3 Å under the face, and the deep one the next as many. The values are for one atom going under, while any others stay on the face. Our check against measurements, mostly quoted ones, had only lone atoms in pure metals, with no halogen and only two on a lattice site. It added the interstitials' zero-point energies. For the deepest H's energy against the enthalpy of solution in the bulk, in 14 cases (H), rev-vdW-DF2 was off by a mean 0.11 eV (24% of their mean size), and by 21% in the changes between them, which met our mark. The first figure is 42% in RPBE, 52% in BEEF-vdW and 23% in r²SCAN+rVV10. For the face's state against the deepest, beside the enthalpy of segregation, in 15 cases (C, S, Si and H), rev-vdW-DF2 was off by a mean 0.29 eV (23% of their mean size), and by 56% in the changes between them, which missed our mark. The first figure is 25% in RPBE, 25% in BEEF-vdW and 30% in r²SCAN+rVV10. Those on a lattice site were off by 0.70 eV (50%) and 0.75 eV (79%), against measurements that we had marked beforehand as weak. For the barriers against measured ones, most of which are of diffusion in the bulk and were set beside the inner hop's, in 15 cases (C, H, N and O), rev-vdW-DF2 was off by a mean 0.24 eV (18% of their mean size), and by 34% in the changes between them, which missed our mark. The first figure is 17% in RPBE, 19% in BEEF-vdW and 19% in r²SCAN+rVV10."], "members": [{"member": "H", "rev-vdW-DF2": 1.2, "RPBE": 1.2, "BEEF-vdW": 1.2, "r²SCAN+rVV10": 1.31}, {"member": "B", "note": "The top before the shallow state may be a magnet, as its test with spin gave no usable energy.", "rev-vdW-DF2": 0.92, "RPBE": 0.87, "BEEF-vdW": 0.85, "r²SCAN+rVV10": 1.07}, {"member": "C", "note": "The top before the shallow state may be too high, as another route couldn't be settled in DFT. Its proposed saddle didn't converge.", "rev-vdW-DF2": 1.0, "RPBE": 1.16, "BEEF-vdW": 1.07, "r²SCAN+rVV10": 1.28}, {"member": "N", "rev-vdW-DF2": 1.72, "RPBE": 1.84, "BEEF-vdW": 1.9, "r²SCAN+rVV10": 2.06}, {"member": "O", "rev-vdW-DF2": 3.32, "RPBE": 3.43, "BEEF-vdW": 3.39, "r²SCAN+rVV10": 3.68}], "agreement": {"margin": 0.05, "all methods": {"on_each_member's_sign": {"agree": 5, "disagree": 0}, "on_each_pair's_order": {"agree": 9, "disagree": 0, "too_close_to_tell": 1}}, "RPBE against rev-vdW-DF2": {"on_each_member's_sign": {"agree": 5, "disagree": 0}, "on_each_pair's_order": {"agree": 9, "disagree": 0, "too_close_to_tell": 1}, "mean_difference": 0.068, "mean_absolute_difference_as_percent_of_the_mean_size": 5.4, "mean_absolute_difference_in_changes_between_members_as_percent_of_their_mean_size": 9.8}, "BEEF-vdW against rev-vdW-DF2": {"on_each_member's_sign": {"agree": 5, "disagree": 0}, "on_each_pair's_order": {"agree": 10, "disagree": 0}, "mean_difference": 0.05, "mean_absolute_difference_as_percent_of_the_mean_size": 4.8, "mean_absolute_difference_in_changes_between_members_as_percent_of_their_mean_size": 10.3}, "r²SCAN+rVV10 against rev-vdW-DF2": {"on_each_member's_sign": {"agree": 5, "disagree": 0}, "on_each_pair's_order": {"agree": 9, "disagree": 0, "too_close_to_tell": 1}, "mean_difference": 0.248, "mean_absolute_difference_as_percent_of_the_mean_size": 15.2, "mean_absolute_difference_in_changes_between_members_as_percent_of_their_mean_size": 12.5}}}, {"quantity": "the barrier from the shallow state to the deep state, in eV", "methods_and_checks": ["Plane-wave PAW DFT in VASP 6.6.1, with its usual datasets at 450 eV. rev-vdW-DF2 made the structures, from the proposals of the learned potential PET-MAD. RPBE, BEEF-vdW and r²SCAN+rVV10 are single points on those, with all lengths scaled to each one's own lattice. The face is an ideal one, in a small cell with no other defect, and energies are electronic unless they say otherwise. The shallow zone is the first 2 to 3 Å under the face, and the deep one the next as many. The values are for one atom going under, while any others stay on the face. Our check against measurements, mostly quoted ones, had only lone atoms in pure metals, with no halogen and only two on a lattice site. It added the interstitials' zero-point energies. For the deepest H's energy against the enthalpy of solution in the bulk, in 14 cases (H), rev-vdW-DF2 was off by a mean 0.11 eV (24% of their mean size), and by 21% in the changes between them, which met our mark. The first figure is 42% in RPBE, 52% in BEEF-vdW and 23% in r²SCAN+rVV10. For the face's state against the deepest, beside the enthalpy of segregation, in 15 cases (C, S, Si and H), rev-vdW-DF2 was off by a mean 0.29 eV (23% of their mean size), and by 56% in the changes between them, which missed our mark. The first figure is 25% in RPBE, 25% in BEEF-vdW and 30% in r²SCAN+rVV10. Those on a lattice site were off by 0.70 eV (50%) and 0.75 eV (79%), against measurements that we had marked beforehand as weak. For the barriers against measured ones, most of which are of diffusion in the bulk and were set beside the inner hop's, in 15 cases (C, H, N and O), rev-vdW-DF2 was off by a mean 0.24 eV (18% of their mean size), and by 34% in the changes between them, which missed our mark. The first figure is 17% in RPBE, 19% in BEEF-vdW and 19% in r²SCAN+rVV10."], "members": [{"member": "H", "rev-vdW-DF2": 0.62, "RPBE": 0.57, "BEEF-vdW": 0.56, "r²SCAN+rVV10": 0.63}, {"member": "B", "note": "The top before the shallow state may be a magnet, as its test with spin gave no usable energy.", "rev-vdW-DF2": 2.34, "RPBE": 2.14, "BEEF-vdW": 2.19, "r²SCAN+rVV10": 2.55}, {"member": "O", "rev-vdW-DF2": 0.38, "RPBE": 0.4, "BEEF-vdW": 0.38, "r²SCAN+rVV10": 0.4}], "agreement": {"margin": 0.05, "all methods": {"on_each_member's_sign": {"agree": 3, "disagree": 0}, "on_each_pair's_order": {"agree": 3, "disagree": 0}}, "RPBE against rev-vdW-DF2": {"on_each_member's_sign": {"agree": 3, "disagree": 0}, "on_each_pair's_order": {"agree": 3, "disagree": 0}, "mean_difference": -0.0767, "mean_absolute_difference_as_percent_of_the_mean_size": 8.1, "mean_absolute_difference_in_changes_between_members_as_percent_of_their_mean_size": 11.2}, "BEEF-vdW against rev-vdW-DF2": {"on_each_member's_sign": {"agree": 3, "disagree": 0}, "on_each_pair's_order": {"agree": 3, "disagree": 0}, "mean_difference": -0.07, "mean_absolute_difference_as_percent_of_the_mean_size": 6.3, "mean_absolute_difference_in_changes_between_members_as_percent_of_their_mean_size": 7.7}, "r²SCAN+rVV10 against rev-vdW-DF2": {"on_each_member's_sign": {"agree": 3, "disagree": 0}, "on_each_pair's_order": {"agree": 3, "disagree": 0}, "mean_difference": 0.08, "mean_absolute_difference_as_percent_of_the_mean_size": 7.2, "mean_absolute_difference_in_changes_between_members_as_percent_of_their_mean_size": 10.2}}}, {"quantity": "the barrier from the face to the deep state, in eV", "methods_and_checks": ["Plane-wave PAW DFT in VASP 6.6.1, with its usual datasets at 450 eV. rev-vdW-DF2 made the structures, from the proposals of the learned potential PET-MAD. RPBE, BEEF-vdW and r²SCAN+rVV10 are single points on those, with all lengths scaled to each one's own lattice. The face is an ideal one, in a small cell with no other defect, and energies are electronic unless they say otherwise. The shallow zone is the first 2 to 3 Å under the face, and the deep one the next as many. The values are for one atom going under, while any others stay on the face. Our check against measurements, mostly quoted ones, had only lone atoms in pure metals, with no halogen and only two on a lattice site. It added the interstitials' zero-point energies. For the deepest H's energy against the enthalpy of solution in the bulk, in 14 cases (H), rev-vdW-DF2 was off by a mean 0.11 eV (24% of their mean size), and by 21% in the changes between them, which met our mark. The first figure is 42% in RPBE, 52% in BEEF-vdW and 23% in r²SCAN+rVV10. For the face's state against the deepest, beside the enthalpy of segregation, in 15 cases (C, S, Si and H), rev-vdW-DF2 was off by a mean 0.29 eV (23% of their mean size), and by 56% in the changes between them, which missed our mark. The first figure is 25% in RPBE, 25% in BEEF-vdW and 30% in r²SCAN+rVV10. Those on a lattice site were off by 0.70 eV (50%) and 0.75 eV (79%), against measurements that we had marked beforehand as weak. For the barriers against measured ones, most of which are of diffusion in the bulk and were set beside the inner hop's, in 15 cases (C, H, N and O), rev-vdW-DF2 was off by a mean 0.24 eV (18% of their mean size), and by 34% in the changes between them, which missed our mark. The first figure is 17% in RPBE, 19% in BEEF-vdW and 19% in r²SCAN+rVV10."], "members": [{"member": "F", "note": "The state on the face has an imaginary mode, of 126i cm⁻¹, so a lower structure may lie near.", "rev-vdW-DF2": 4.81, "RPBE": 5.04, "BEEF-vdW": 4.98, "r²SCAN+rVV10": 5.15}, {"member": "S", "note": "The deep state isn't the lowest that was found. A structure with one of the film's atoms moved by over 1.5 Å lies 0.22 eV lower, in rev-vdW-DF2 on the structures' mesh, and such structures weren't sought for themselves.", "rev-vdW-DF2": 6.21, "RPBE": 6.24, "BEEF-vdW": 6.26, "r²SCAN+rVV10": 6.92}, {"member": "Cl", "rev-vdW-DF2": 8.09, "RPBE": 8.18, "BEEF-vdW": 8.21, "r²SCAN+rVV10": 9.0}], "agreement": {"margin": 0.05, "all methods": {"on_each_member's_sign": {"agree": 3, "disagree": 0}, "on_each_pair's_order": {"agree": 3, "disagree": 0}}, "RPBE against rev-vdW-DF2": {"on_each_member's_sign": {"agree": 3, "disagree": 0}, "on_each_pair's_order": {"agree": 3, "disagree": 0}, "mean_difference": 0.117, "mean_absolute_difference_as_percent_of_the_mean_size": 1.8, "mean_absolute_difference_in_changes_between_members_as_percent_of_their_mean_size": 6.1}, "BEEF-vdW against rev-vdW-DF2": {"on_each_member's_sign": {"agree": 3, "disagree": 0}, "on_each_pair's_order": {"agree": 3, "disagree": 0}, "mean_difference": 0.113, "mean_absolute_difference_as_percent_of_the_mean_size": 1.8, "mean_absolute_difference_in_changes_between_members_as_percent_of_their_mean_size": 3.7}, "r²SCAN+rVV10 against rev-vdW-DF2": {"on_each_member's_sign": {"agree": 3, "disagree": 0}, "on_each_pair's_order": {"agree": 3, "disagree": 0}, "mean_difference": 0.653, "mean_absolute_difference_as_percent_of_the_mean_size": 10.3, "mean_absolute_difference_in_changes_between_members_as_percent_of_their_mean_size": 17.4}}}]}